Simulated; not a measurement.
{"material": "C2/m CoGe(110) on Fddd TiSi₂(010)", "family": "joints between two conductors", "design": {"substrate": "TiSi2", "film": "CoGe", "fit": 1}, "method": "One abrupt interface between two stoichiometric slabs in vacuum, at 0 K, with the film strained to the substrate. Indices are on the axes of each space group's standard setting. Each crystal was relaxed beforehand in r²SCAN+rVV10 in VASP. The learned potential PET-MAD ranked its faces and endings, and with D3 chose the arrangement, and but for magnetic metals and some other magnets set the film's thinning and inner displacements and each slab's far face, which DFT holds as they are. r²SCAN+rVV10 in our DFT code (PAW, 480 eV, dipole correction) relaxed up to 6 Å on each side of the interface, and the same atoms of each slab alone, for up to three pairs of endings. The values are those of the pair with the highest work of separation less the cost of its two cuts, which is the potential's less what the bare slabs gain in DFT.", "check_against_measurements": {"summary": "The works were compared with published values for 30 pairs. The 6 pairs of solid elements, whose values rest on estimated surface energies, were 0.27 J/m² off (root mean square), but the 24 of a metal on a carbide, nitride or boride, mostly measured as liquid drops and then raised by 28% (the median by which the solid metals' calculated surface energies exceed their liquids' measured surface tensions), were 1.3 J/m² too high on average, and their differences hardly beat predicting none (1.15 against 1.26 J/m²). The work functions of 41 faces, nearly all of elements, were 0.31 eV off, and 0.11 eV too low on average. Works between other compounds, and the distance, are unchecked. About a fifth of the library was added after this comparison: most of its magnets, ordered alloys and semimetals, every crystal of over 24 atoms, and those with Pr, Nd or a noble gas.", "properties": {"work of separation": {"bar": "missed, with an error in a change of 1.18 J/m², against a bar of 0.45 and 1.44 for predicting no change", "least_change_taken_as_resolved": "1.45 J/m²"}, "contact potential": {"bar": "missed, with an error in a change of 0.41 eV, against a bar of 0.30 and 0.82 for predicting no change", "least_change_taken_as_resolved": "0.45 eV"}}}, "warnings": ["Nothing tests how far the two crystals would react in time, or whether this interface could be grown. Other faces, endings or oxygen contents can give very different values."], "substrate": {"formula": "TiSi2", "space_group": "Fddd", "lattice_lengths_A": [4.777, 8.226, 8.508], "face": "(010)", "cells_in_the_ending": 1, "outer_planes_before_relaxing": "Si, Ti at 0.7 Å, Si at 1.4 Å, Si at 2.1 Å", "on_the_relaxed_bare_face": "each element's outermost atom lies at a depth of 0.0 Å for Si and 0.6 Å for Ti", "bare_work_function_eV": 4.35}, "film": {"formula": "CoGe", "space_group": "C2/m", "lattice_lengths_A": [11.555, 3.704, 4.861], "face": "(110)", "cells_in_the_ending": 1, "outer_planes_before_relaxing": "CoGe, Co₂ at 0.7 Å, CoGe at 1.4 Å, Ge at 2.2 Å", "on_the_relaxed_bare_face": "each element's outermost atom lies at a depth of 0.0 Å for Ge and 0.1 Å for Co", "note": "The lattice lengths are the unstrained crystal's, and the bare levels the strained film's.", "bare_work_function_eV": 4.88}, "fit": "2 cells of CoGe(110) on 3 of TiSi₂(010), with [001] along [101], in 61.0 Å² and 118 atoms; the film is strained by +4.5% and +0.2% in the plane and −1.2% along its normal", "values": {"work_of_separation_J_per_m2": 3.85, "shortest_distance_across_A": 2.24, "contact_potential_eV": 0.53}, "standard_errors": {}, "definitions": {"work_of_separation_J_per_m2": "The energy to part the interface into two relaxed slabs, with the film still strained.", "shortest_distance_across_A": "The shortest distance between an atom of the substrate and one of the film.", "contact_potential_eV": "The film's work function less the substrate's, on the bare faces that join."}, "search": ["the learned potential PET-MAD, with D3's dispersion, relaxed 30 placings of 3 pairs of endings, and has a work of separation of 4.09 J/m² for this one", "TiSi₂ ends, before relaxing and in one cell of its face, in Si, Ti at 0.7 Å, Si at 1.4 Å, Si at 2.1 Å", "CoGe ends, before relaxing and in one cell of its face, in CoGe, Co₂ at 0.7 Å, CoGe at 1.4 Å, Ge at 2.2 Å"], "other_endings": ["in the same DFT with CoGe ending in Ge, CoGe at 0.8 Å, Co₂ at 1.5 Å, CoGe at 2.2 Å, which ranks 0.96 J/m² behind: contact potential +0.56 eV and work of separation 2.85 J/m², with a bare work function of 4.92 eV for CoGe and Co–Si nearest across (its joined cell's furthest atom, of Si, moved 1.48 Å; less sure, for a rearranged joined cell)", "in the same DFT with CoGe ending in Ge, Ge at 0.5 Å, CoGe at 1.3 Å, Co₂ at 2.0 Å, which ranks 1.36 J/m² behind: contact potential +0.53 eV and work of separation 2.48 J/m², with a bare work function of 4.89 eV for CoGe and Co–Si nearest across (its joined cell's furthest atom, of Si, moved 2.41 Å; less sure, for a rearranged joined cell)"], "bonding": "shortest distance across 2.24 Å (Co–Si, the film's atom first); contacts within 1.17 times their covalent radii and 0.7 Å of both atoms' shortest: Co–Si 21.3 per nm² at 2.24–2.42 Å, Ge–Si 3.3 per nm² at 2.42–2.63 Å, Co–Ti 11.5 per nm² at 2.46–2.99 Å, Ge–Ti 4.9 per nm² at 2.51–3.02 Å", "structure": {"cell_A": [[-2.389, 4.254, 0.0], [-11.943, -4.254, 0.0], [0.0, 0.0, 38.4]], "symbols": "Si Ti Si Si Ti Si Si Ti Si Si Ti Si Si Ti Si Si Ti Si Si Ti Si Si Ti Si Si Ti Si Si Ti Si Si Ti Si Si Ti Si Si Ti Si Si Ti Si Si Ti Si Si Ti Si Si Ti Si Si Ti Si Ge Ge Co Ge Co Co Ge Co Ge Ge Co Ge Co Co Ge Co Ge Ge Co Ge Co Co Ge Co Ge Ge Co Ge Co Co Ge Co Ge Ge Co Ge Co Co Ge Co Ge Ge Co Ge Co Co Ge Co Ge Ge Co Ge Co Co Ge Co Ge Ge Co Ge Co Co Ge Co", "substrate_atoms": 54, "positions_from_the_learned_potential_A": [[-5.98, 2.12, 6.59], [-9.55, -0.0, 7.13], [-5.97, -2.12, 7.87], [-7.16, 0.0, 8.27], [-5.97, 2.13, 9.2], [-9.56, 0.0, 9.88], [-8.36, 2.13, 10.44], [-7.17, 0.0, 11.17], [-5.97, 2.13, 11.9], [-9.55, 0.0, 12.52], [-8.34, 2.12, 13.23], [-7.12, 0.01, 13.91], [-5.97, 2.13, 14.6], [-9.55, 0.01, 15.17], [-3.59, 2.14, 16.17], [-7.2, -0.0, 16.43], [-6.09, 2.04, 17.41], [-9.39, 0.12, 17.67], [-1.2, 2.12, 6.59], [-4.77, -0.0, 7.13], [-3.58, 2.13, 7.87], [-2.39, 0.0, 8.27], [-1.2, 2.13, 9.2], [-4.78, 0.0, 9.88], [-3.59, 2.13, 10.44], [-2.39, 0.0, 11.17], [-13.14, -2.13, 11.9], [-4.78, 0.0, 12.52], [-3.59, 2.13, 13.26], [-2.4, -0.01, 13.95], [-1.21, 2.12, 14.51], [-4.77, 0.01, 15.4], [-10.74, -2.11, 16.03], [-2.33, -0.05, 16.44], [-13.1, -2.09, 17.28], [-5.33, -0.38, 18.09], [-8.37, -2.14, 6.59], [-14.33, -0.0, 7.13], [-10.75, -2.12, 7.87], [-11.94, 0.0, 8.27], [-8.36, -2.13, 9.2], [-11.94, -4.25, 9.88], [-10.75, -2.13, 10.44], [-11.94, 0.0, 11.17], [-8.36, -2.13, 11.9], [-11.94, -4.25, 12.52], [-10.76, -2.12, 13.22], [-11.97, 0.01, 13.9], [-8.34, -2.11, 14.44], [-0.01, 0.0, 15.3], [-5.99, -2.13, 16.21], [-11.86, -0.02, 16.37], [-8.39, -2.1, 17.15], [-11.18, -3.79, 18.02], [-5.46, 2.72, 31.81], [-5.96, -0.85, 31.22], [-3.86, 3.68, 30.34], [-2.85, 1.42, 30.19], [-5.28, 1.43, 29.88], [-4.06, -0.63, 29.84], [-7.66, 1.61, 29.12], [-6.6, -0.56, 28.98], [-4.76, 3.11, 28.28], [-4.82, 0.31, 27.81], [-0.57, -0.19, 27.0], [-1.85, 1.88, 26.9], [-4.28, 1.98, 26.3], [-3.09, -0.15, 26.3], [-6.72, 2.09, 25.66], [-5.62, -0.1, 25.62], [-3.69, 3.72, 24.8], [-3.83, 0.81, 24.31], [-5.5, -1.75, 23.49], [-6.82, 0.3, 23.52], [-3.28, 2.48, 22.84], [-2.1, 0.4, 22.83], [-5.71, 2.66, 22.34], [-4.69, 0.43, 22.16], [-6.23, -2.03, 21.22], [-2.97, 1.12, 20.73], [-4.2, -1.01, 20.03], [-6.03, 0.95, 20.22], [-8.6, 1.94, 18.87], [-7.47, -0.21, 18.8], [-4.45, 3.09, 18.96], [-3.41, 0.91, 18.16], [-11.43, 0.59, 31.81], [-11.94, -2.98, 31.22], [-9.84, 1.55, 30.34], [-8.83, -0.7, 30.19], [-11.26, -0.69, 29.88], [-10.03, -2.75, 29.84], [-13.63, -0.52, 29.12], [-12.57, -2.69, 28.98], [-10.73, 0.98, 28.28], [-10.79, -1.82, 27.81], [-6.54, -2.32, 27.0], [-7.83, -0.25, 26.9], [-10.25, -0.15, 26.3], [-9.06, -2.27, 26.3], [-12.69, -0.04, 25.66], [-11.59, -2.23, 25.62], [-9.66, 1.59, 24.8], [-9.8, -1.32, 24.31], [-11.47, -3.9, 23.5], [-12.77, -1.85, 23.45], [-9.21, 0.45, 22.82], [-7.98, -1.68, 22.82], [-11.65, 0.54, 22.32], [-10.51, -1.66, 22.11], [-0.41, -0.12, 21.38], [-8.56, -0.57, 20.87], [-10.58, -3.52, 20.24], [-11.96, -1.47, 20.27], [-2.23, 2.94, 19.44], [-1.04, 0.85, 19.35], [-10.8, 0.9, 19.43], [-9.85, -1.44, 19.24]], "relaxed_positions_A": [[-5.98, 2.12, 6.59], [-9.55, -0.0, 7.13], [-5.97, -2.12, 7.87], [-7.16, 0.0, 8.27], [-5.97, 2.13, 9.2], [-9.56, 0.0, 9.88], [-8.36, 2.13, 10.44], [-7.17, 0.0, 11.17], [-5.97, 2.13, 11.9], [-9.55, 0.0, 12.52], [-8.35, 2.12, 13.25], [-7.12, 0.01, 13.92], [-5.97, 2.12, 14.65], [-9.55, -0.0, 15.2], [-3.6, 2.14, 16.23], [-7.2, -0.03, 16.49], [-6.1, 2.01, 17.46], [-9.37, 0.15, 17.73], [-1.2, 2.12, 6.59], [-4.77, -0.0, 7.13], [-3.58, 2.13, 7.87], [-2.39, 0.0, 8.27], [-1.2, 2.13, 9.2], [-4.78, 0.0, 9.88], [-3.59, 2.13, 10.44], [-2.39, 0.0, 11.17], [-13.14, -2.13, 11.9], [-4.78, 0.0, 12.52], [-3.59, 2.13, 13.31], [-2.41, -0.0, 14.01], [-1.21, 2.12, 14.58], [-4.76, 0.0, 15.46], [-10.74, -2.11, 16.09], [-2.33, -0.06, 16.54], [-13.12, -2.06, 17.37], [-5.36, -0.43, 18.14], [-8.37, -2.14, 6.59], [-14.33, -0.0, 7.13], [-10.75, -2.12, 7.87], [-11.94, 0.0, 8.27], [-8.36, -2.13, 9.2], [-11.94, -4.25, 9.88], [-10.75, -2.13, 10.44], [-11.94, 0.0, 11.17], [-8.36, -2.13, 11.9], [-11.94, -4.25, 12.52], [-10.76, -2.12, 13.25], [-11.97, -0.0, 13.93], [-8.35, -2.12, 14.49], [-0.01, -0.0, 15.35], [-6.0, -2.15, 16.12], [-11.87, -0.0, 16.44], [-8.39, -2.1, 17.2], [-11.2, -3.76, 18.09], [-5.5, 2.72, 31.91], [-6.01, -0.85, 31.33], [-3.91, 3.68, 30.45], [-2.9, 1.42, 30.29], [-5.33, 1.43, 29.98], [-4.1, -0.63, 29.94], [-7.7, 1.61, 29.23], [-6.64, -0.56, 29.09], [-4.8, 3.1, 28.39], [-4.86, 0.31, 27.91], [-0.61, -0.19, 27.11], [-1.9, 1.88, 27.0], [-4.32, 1.98, 26.41], [-3.14, -0.15, 26.41], [-6.76, 2.09, 25.77], [-5.66, -0.1, 25.72], [-3.74, 3.72, 24.91], [-3.87, 0.81, 24.42], [-5.54, -1.74, 23.6], [-6.86, 0.32, 23.62], [-3.3, 2.49, 22.93], [-2.14, 0.4, 22.93], [-5.75, 2.67, 22.43], [-4.73, 0.45, 22.26], [-6.28, -2.02, 21.37], [-3.0, 1.1, 20.81], [-4.26, -1.02, 20.14], [-6.03, 0.93, 20.29], [-8.64, 1.91, 19.07], [-7.49, -0.22, 18.89], [-4.52, 3.08, 19.09], [-3.42, 0.92, 18.24], [-11.47, 0.59, 31.91], [-11.98, -2.98, 31.33], [-9.88, 1.55, 30.45], [-8.87, -0.7, 30.29], [-11.3, -0.69, 29.98], [-10.08, -2.75, 29.94], [-13.67, -0.52, 29.23], [-12.61, -2.69, 29.09], [-10.77, 0.98, 28.39], [-10.83, -1.82, 27.91], [-6.58, -2.32, 27.11], [-7.87, -0.25, 27.0], [-10.3, -0.15, 26.41], [-9.11, -2.27, 26.41], [-12.73, -0.04, 25.77], [-11.64, -2.23, 25.72], [-9.71, 1.59, 24.91], [-9.84, -1.32, 24.42], [-11.52, -3.89, 23.62], [-12.8, -1.84, 23.56], [-9.27, 0.45, 22.92], [-8.04, -1.67, 22.92], [-11.7, 0.54, 22.42], [-10.57, -1.65, 22.21], [-0.4, -0.09, 21.49], [-8.61, -0.55, 20.95], [-10.6, -3.52, 20.3], [-11.96, -1.46, 20.31], [-2.25, 2.94, 19.51], [-1.08, 0.85, 19.43], [-10.8, 0.9, 19.53], [-9.84, -1.46, 19.24]], "largest_force_eV_per_A": 0.063}, "run_times": ["structure search with the learned potential PET-MAD and D3 (118 atoms): 248 s on 16 vCPUs (Intel Xeon).", "r²SCAN+rVV10 relaxation of a slab in our DFT code, 7 runs (54 to 118 atoms): 51 to 402 s each on 16 vCPUs (AMD EPYC, Intel Xeon).", "r²SCAN+rVV10 single point of a slab in our DFT code, 7 runs (54 to 118 atoms): 75 to 726 s each on 16 vCPUs (Intel Xeon)."]}